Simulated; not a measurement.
{"formula": "Sr2CoWO6", "space_group": "P-1", "property": "shifts of the vibrations at Γ with pressure", "method": {"name": "harmonic modes at Γ, from force constants by displacements in r²SCAN+U, in cells with 2% less and more volume, with the shape and atoms relaxed, in the same magnetic order", "program": "The DFT code, with our own scripts for the modes and their slopes", "known_error": "We haven't tested a magnet's slopes against measurement, but in 14 insulators without moments, half of 62 measured slopes, all under 10 cm⁻¹ per GPa, were met within 0.4."}, "notes": ["A Grüneisen parameter is −d ln ν/d ln V, and a slope is that times the frequency over the bulk modulus, both at zero pressure and 0 K.", "In our tests, two codes' Grüneisen parameters differed by up to 0.15 for lines above 170 cm⁻¹, and mostly by up to 0.4 for those from 90 to 150, and none under 90 was compared. For a line near 90 cm⁻¹ that pressure softens fast, they were −5.9 and −4.4.", "Polar modes are taken at their transverse frequencies.", "The cell's angles change too, so the axes' changes needn't add up to the volume's.", "Wavevectors q are in the reciprocal axes of the conventional cell.", "The values leave out spin–orbit coupling.", "The remaining notes are on the crystal's structure and ground state.", "The crystal's structure is within 0.1 Å of space group C2/m.", "In our tests on oxides, the gap in r²SCAN with a U missed measured ones by 0.5 eV on average, and was about as often too wide as too narrow.", "r²SCAN+U can choose the wrong magnetic order, or give one to a crystal that really has none.", "With a U, an order of the d orbitals can distort a crystal far more than it really does."], "caution": "Some of these results are doubtful; see the notes after them.", "values": {"highest_mode_slope_cm-1_per_GPa": 5.3, "highest_mode_gruneisen_parameter": 0.94, "least_gruneisen_parameter_of_modes_from_50_cm-1": null, "modes": [{"frequency_cm-1": 53, "symmetry": "Ag", "allowed_in": "Raman", "gruneisen_parameter": null, "slope_cm-1_per_GPa": null, "kinetic_energy_and_motion": "O 95%"}, {"frequency_cm-1": 62, "symmetry": "Ag", "allowed_in": "Raman", "gruneisen_parameter": 2.7, "slope_cm-1_per_GPa": 1.1, "kinetic_energy_and_motion": "O 99%"}, {"frequency_cm-1": 124, "symmetry": "Au", "allowed_in": "infrared", "gruneisen_parameter": 4.4, "slope_cm-1_per_GPa": 3.6, "kinetic_energy_and_motion": "Sr 62%, O 21%, W 15%"}, {"frequency_cm-1": 132, "symmetry": "Ag", "allowed_in": "Raman", "gruneisen_parameter": 2.1, "slope_cm-1_per_GPa": 1.9, "kinetic_energy_and_motion": "Sr 95%"}, {"frequency_cm-1": 133, "symmetry": "Au", "allowed_in": "infrared", "gruneisen_parameter": 2.7, "slope_cm-1_per_GPa": 2.4, "kinetic_energy_and_motion": "Sr 65%, W 17%"}, {"frequency_cm-1": 135, "symmetry": "Ag", "allowed_in": "Raman", "gruneisen_parameter": 1.9, "slope_cm-1_per_GPa": 1.7, "kinetic_energy_and_motion": "Sr 97%"}, {"frequency_cm-1": 142, "symmetry": "Ag", "allowed_in": "Raman", "gruneisen_parameter": 2.7, "slope_cm-1_per_GPa": 2.6, "kinetic_energy_and_motion": "Sr 86%"}, {"frequency_cm-1": 153, "symmetry": "Au", "allowed_in": "infrared", "gruneisen_parameter": 2.4, "slope_cm-1_per_GPa": 2.5, "kinetic_energy_and_motion": "Sr 65%, W 20%"}, {"frequency_cm-1": 191, "symmetry": "Ag", "allowed_in": "Raman", "gruneisen_parameter": 1.52, "slope_cm-1_per_GPa": 1.9, "kinetic_energy_and_motion": "O 85%, Sr 15%"}, {"frequency_cm-1": 214, "symmetry": "Au", "allowed_in": "infrared", "gruneisen_parameter": 2.06, "slope_cm-1_per_GPa": 3.0, "kinetic_energy_and_motion": "Co 61%, O 36%"}, {"frequency_cm-1": 225, "symmetry": "Au", "allowed_in": "infrared", "gruneisen_parameter": 2.39, "slope_cm-1_per_GPa": 3.6, "kinetic_energy_and_motion": "O 54%, Co 42%"}, {"frequency_cm-1": 238, "symmetry": "Au", "allowed_in": "infrared", "gruneisen_parameter": 1.57, "slope_cm-1_per_GPa": 2.5, "kinetic_energy_and_motion": "Co 50%, O 45%"}, {"frequency_cm-1": 245, "symmetry": "Au", "allowed_in": "infrared", "gruneisen_parameter": 2.12, "slope_cm-1_per_GPa": 3.5, "kinetic_energy_and_motion": "Co 70%, O 18%"}, {"frequency_cm-1": 255, "symmetry": "Au", "allowed_in": "infrared", "gruneisen_parameter": 1.38, "slope_cm-1_per_GPa": 2.4, "kinetic_energy_and_motion": "O 78%, Co 16%"}, {"frequency_cm-1": 291, "symmetry": "Au", "allowed_in": "infrared", "gruneisen_parameter": 0.88, "slope_cm-1_per_GPa": 1.7, "kinetic_energy_and_motion": "O 67%, W 26%"}, {"frequency_cm-1": 301, "symmetry": "Au", "allowed_in": "infrared", "gruneisen_parameter": 0.37, "slope_cm-1_per_GPa": 0.8, "kinetic_energy_and_motion": "O 64%, W 33%"}, {"frequency_cm-1": 309, "symmetry": "Au", "allowed_in": "infrared", "gruneisen_parameter": 0.72, "slope_cm-1_per_GPa": 1.5, "kinetic_energy_and_motion": "O 69%, W 28%"}, {"frequency_cm-1": 326, "symmetry": "Au", "allowed_in": "infrared", "gruneisen_parameter": 1.02, "slope_cm-1_per_GPa": 2.2, "kinetic_energy_and_motion": "O 79%, W 19%"}, {"frequency_cm-1": 431, "symmetry": "Ag", "allowed_in": "Raman", "gruneisen_parameter": 0.54, "slope_cm-1_per_GPa": 1.6, "kinetic_energy_and_motion": "O 100%"}, {"frequency_cm-1": 441, "symmetry": "Ag", "allowed_in": "Raman", "gruneisen_parameter": 0.56, "slope_cm-1_per_GPa": 1.7, "kinetic_energy_and_motion": "O 100%"}, {"frequency_cm-1": 450, "symmetry": "Ag", "allowed_in": "Raman", "gruneisen_parameter": 0.64, "slope_cm-1_per_GPa": 1.9, "kinetic_energy_and_motion": "O 100%"}, {"frequency_cm-1": 588, "symmetry": "Ag", "allowed_in": "Raman", "gruneisen_parameter": 1.77, "slope_cm-1_per_GPa": 7.0, "kinetic_energy_and_motion": "O 100%; stretches W–O"}, {"frequency_cm-1": 591, "symmetry": "Ag", "allowed_in": "Raman", "gruneisen_parameter": 1.71, "slope_cm-1_per_GPa": 6.8, "kinetic_energy_and_motion": "O 100%; stretches W–O"}, {"frequency_cm-1": 604, "symmetry": "Au", "allowed_in": "infrared", "gruneisen_parameter": 1.57, "slope_cm-1_per_GPa": 6.4, "kinetic_energy_and_motion": "O 97%; stretches W–O"}, {"frequency_cm-1": 610, "symmetry": "Au", "allowed_in": "infrared", "gruneisen_parameter": 1.65, "slope_cm-1_per_GPa": 6.7, "kinetic_energy_and_motion": "O 97%; stretches W–O"}, {"frequency_cm-1": 622, "symmetry": "Au", "allowed_in": "infrared", "gruneisen_parameter": 1.52, "slope_cm-1_per_GPa": 6.3, "kinetic_energy_and_motion": "O 97%; stretches W–O"}, {"frequency_cm-1": 842, "symmetry": "Ag", "allowed_in": "Raman", "gruneisen_parameter": 0.94, "slope_cm-1_per_GPa": 5.3, "kinetic_energy_and_motion": "O 100%; stretches W–O"}], "bulk_modulus_GPa": 149, "percent_change_of_axes_for_1_percent_of_volume": {"a": 0.4, "b": 0.28, "c": 0.39}}, "structure": {"cell": {"a": 5.595, "b": 5.601, "c": 5.607, "alpha": 119.5, "beta": 90.37, "gamma": 119.93}, "sites": [["Sr", "2i", 0.2517, 0.4986, 0.7463], ["Co", "1a", 0, 0, 0], ["W", "1f", 0.5, 0, 0.5], ["O", "2i", 0.2243, 0.9924, 0.7031], ["O", "2i", 0.2674, 0.9499, 0.2039], ["O", "2i", 0.2888, 0.5213, 0.2874]], "relaxed_in": "r²SCAN+U (U = 2.3 eV on Co and 3 eV on W)", "starting_structure": "a calculated one from the Materials Project"}, "ground_state": {"method": "r²SCAN+U", "program": "dft", "energy_above_hull_meV_per_atom": 0, "magnetic_order": "antiferromagnetic"}, "notes_on_the_results": {"notes": ["The line at 53 cm⁻¹ moves too unevenly on the two sides to have a single slope. Squeezing and stretching give Grüneisen parameters of 9.16 and −1.19. Any other figure for such a line is the mean of the two sides', and counts as no value.", "Its harmonic spectrum, by frozen waves, has a mode of 43i cm⁻¹ at q = (1/2, 1/2, 1/2), so the crystal may distort at 0 K, and all of this is for the undistorted structure.", "The remaining notes are on the crystal's structure and ground state.", "The crystal's relaxation began in space group I4/m with 10 atoms in the primitive cell, and didn't keep that symmetry."]}, "run_times": {"this_property": ["r²SCAN+U relaxation in a fixed cell, 11 runs (20 atoms, 168 k-points, spin-polarised): from 34 s (1 step) to 2.3 min (5 steps) on 16 vCPUs (AMD EPYC), summing to 18 min.", "r²SCAN+U finite-difference Γ-point phonons with their ground state, 3 runs (20 atoms, 75 k-points, spin-polarised): 18 to 28 min each on 16 vCPUs (AMD EPYC), summing to 71 min.", "Together these used 24 vCPU-hours."]}}